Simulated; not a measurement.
{"formula": "CaCoO(AsO4)", "space_group": "P2_12_12_1", "property": "electric field gradients and quadrupole couplings", "method": {"name": "r²SCAN+U (U = 2.3 eV on Co)", "program": "dft", "known_error": "In our tests on 74 crystals, none a known magnet or with a U, 83 quadrupole couplings lay typically 10% from the measured ones, but small ones can be far off, and in four salts with nearly degenerate d orbitals Fe's Mössbauer splittings were mostly 1.6 to 3 times too large."}, "notes": ["The gradients are for atoms at rest. Vzz is the tensor's principal value of largest size. A coupling is the size of eQVzz/h, for the isotope's tabulated quadrupole moment Q (Stone, IAEA, INDC(NDS)-0833, 2021). A site's number counts its element's sites in the structure's order.", "The gradients are those of the magnetic state, whose order, uneven filling of the orbitals or slight distortion can give a site a gradient or an asymmetry that the structure's symmetry forbids. Where it makes a site's atoms differ, the largest is given. An NQR line leaves out the hyperfine field of that order, which would split it.", "The remaining notes are on the crystal's structure and ground state.", "In our tests on oxides, the gap in r²SCAN with a U missed measured ones by 0.5 eV on average, and was about as often too wide as too narrow.", "r²SCAN+U can choose the wrong magnetic order, or give one to a crystal that really has none."], "caution": "Some of these results are doubtful; see the notes after them.", "values": {"sites": {"Ca": {"Vzz_1e21_V_per_m2": -2.81, "asymmetry": 0.42, "isotope": "43Ca", "quadrupole_coupling_size_MHz": 2.77, "highest_NQR_line_MHz": 0.583}, "Co": {"Vzz_1e21_V_per_m2": 2.74, "asymmetry": 0.41, "isotope": "59Co", "quadrupole_coupling_size_MHz": 27.8, "highest_NQR_line_MHz": 5.86}, "As": {"Vzz_1e21_V_per_m2": -4.79, "asymmetry": 0.88, "Vzz_axis": "at 22° to its shortest bond (to O)", "isotope": "75As", "quadrupole_coupling_size_MHz": 36.0, "highest_NQR_line_MHz": 20.2}, "O1": {"Vzz_1e21_V_per_m2": -3.23, "asymmetry": 0.71, "isotope": "17O", "quadrupole_coupling_size_MHz": 2.0, "highest_NQR_line_MHz": 0.555}, "O2": {"Vzz_1e21_V_per_m2": 12.1, "asymmetry": 0.36, "isotope": "17O", "quadrupole_coupling_size_MHz": 7.49, "highest_NQR_line_MHz": 2.19}, "O3": {"Vzz_1e21_V_per_m2": 12.4, "asymmetry": 0.11, "isotope": "17O", "quadrupole_coupling_size_MHz": 7.67, "highest_NQR_line_MHz": 2.3}, "O4": {"Vzz_1e21_V_per_m2": 12.7, "asymmetry": 0.23, "isotope": "17O", "quadrupole_coupling_size_MHz": 7.85, "highest_NQR_line_MHz": 2.33}, "O5": {"Vzz_1e21_V_per_m2": 12.2, "asymmetry": 0.45, "isotope": "17O", "quadrupole_coupling_size_MHz": 7.52, "highest_NQR_line_MHz": 2.18}}}, "structure": {"cell": {"a": 5.807, "b": 7.59, "c": 8.901}, "sites": [["Ca", "4a", 0.0246, 0.1479, 0.1643], ["Co", "4a", 0.2453, 0.2609, 0.5053], ["As", "4a", 0.0181, 0.6093, 0.6905], ["O", "4a", 0.0065, 0.137, 0.427], ["O", "4a", 0.0105, 0.9324, 0.9267], ["O", "4a", 0.0897, 0.7751, 0.5748], ["O", "4a", 0.2376, 0.1357, 0.7202], ["O", "4a", 0.2526, 0.4126, 0.307]], "relaxed_in": "r²SCAN+U (U = 2.3 eV on Co)", "starting_structure": "a calculated one from the Alexandria database"}, "ground_state": {"method": "r²SCAN+U", "program": "dft", "energy_above_hull_meV_per_atom": 47, "magnetic_order": "antiferromagnetic", "kind_of_order_is_decided_in_this_method": false}, "notes_on_the_results": {"notes": ["By Löwdin's projections, As's p orbital along the axis of Vzz holds 0.67 electrons, and the two across it 0.67 each on average. These counts move charge from anions to cations, so they compare only between sites with like neighbours, and to about 0.03 electron. In our tests an imbalance of under 0.2 electron followed the gradient poorly.", "Where the asymmetry is near 1, Vzz's sign and axis say little.", "The remaining notes are on the crystal's structure and ground state.", "The electrons with a U may settle in several states, and this is the lowest that a search found in this cell.", "In r²SCAN+U, a start with all its Co switched from high to low spin relaxes to about 374 meV per switched Co above the ground state.", "In r²SCAN+U, a second search of the magnetic orders, which began from 1.8 μB on at least one Co, ends 6.6 meV per atom above the ground state. The balance between spin states depends strongly on the U, so the real crystal may be in another.", "A state with lower spins lies too close for these few starts to rule it out, so the kind of order isn't decided.", "Its competing phases had fewer starts in their searches, so one with Co may have a lower state too, which would raise the energy above the hull."]}, "run_times": {"this_property": ["r²SCAN+U single point with electric field gradients (32 atoms, 120 k-points, spin-polarised): 7.8 min on 16 vCPUs (Intel Xeon).", "r²SCAN+U single point (32 atoms, 120 k-points, spin-polarised): 3.5 min on 16 vCPUs (Intel Xeon).", "Together these used 3.0 vCPU-hours."]}}